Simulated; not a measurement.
{"formula": "Sr2Pt7", "space_group": "R-3m", "property": "plasma frequency and Fermi velocity", "method": {"name": "r²SCAN", "program": "The DFT code and BoltzTraP2 26.3.1", "known_error": "In our tests on 28 metals, its plasma frequencies missed the measured ones by 13% in the median and were mostly too high, most of all in the magnets Fe and FeSn, at 1.7 and 2.6 times the measured."}, "notes": ["BoltzTraP2 interpolated the bands from 198 irreducible k-points. The sums over the Fermi surface are at 300 K, without spin–orbit coupling. The plasma frequency is Drude's, unscreened. All electrons are taken to have one mean free path λ, which isn't calculated. Correlations that make electrons heavier are left out."], "structure": {"cell": {"a": 5.478, "c": 39.66}, "sites": [["Sr", "6c", 0, 0, 0.3513], ["Sr", "6c", 0, 0, 0.4487], ["Pt", "3a", 0, 0, 0], ["Pt", "6c", 0, 0, 0.1124], ["Pt", "6c", 0, 0, 0.2222], ["Pt", "9d", 0.5, 0, 0.5], ["Pt", "18h", 0.166, 0.834, 0.7231]], "relaxed_in": "r²SCAN", "starting_structure": "a calculated one from the Alexandria database"}, "values": {"plasma_frequency_eV": 3.49, "rms_fermi_velocity_1e5_m_per_s": 4.41, "resistivity_times_mean_free_path_1e-16_ohm_m2": 19.0, "lowest_plasma_frequency_eV": 2.58, "highest_plasma_frequency_eV": 3.86, "resistivity_times_mean_free_path_along_best_axis_1e-16_ohm_m2": 15.9, "resistivity_times_mean_free_path_along_worst_axis_1e-16_ohm_m2": 31.1}, "ground_state": {"method": "r²SCAN", "program": "dft", "energy_above_hull_meV_per_atom": 0, "magnetic_order": "none"}, "notes_on_the_results": {"notes": ["The plasma frequency is 3.86 eV in the ab plane and 2.58 along c, with a root mean square of 3.49. On their own k-mesh, these sums have 0.46 states per eV and atom at the Fermi level.", "The resistivity times λ is 15.9 × 10⁻¹⁶ Ω m² in the ab plane and 31.1 along c, with a harmonic mean of 19.0."]}, "run_times": {"this_property": ["r²SCAN single point with band energies, 2 runs (18 atoms, 147 k-points): 32 s (bands at 42 k-points) and 81 s (bands at 80 k-points) on 4 vCPUs.", "r²SCAN single point with band energies (18 atoms, 147 k-points, bands at 320 k-points): 4 s on one H100 GPU.", "r²SCAN single point with band energies, 2 runs (18 atoms, 147 k-points): 34 s (bands at 198 k-points) and 43 s (bands at 320 k-points) on 16 vCPUs (AMD EPYC).", "BoltzTraP2, band interpolation and Boltzmann transport, 3 runs (18 atoms, 13 bands): from 4 s (42 irreducible k-points) to 6 s (198 irreducible k-points) on 4 vCPUs (AMD EPYC), summing to 14 s.", "Together these used 29 vCPU-minutes and 4 s of an H100."]}}